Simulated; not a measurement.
{"material": "amorphous Si₆₄C₂₉N₇ at 2.428 g/cm³", "family": "covalent amorphous films", "design": {"base": "Si", "second": "N", "second_percent": 7, "third": "C", "third_percent": 29, "fourth": null, "fourth_percent": 0, "packing": 96}, "nominal_atomic_percent": {"C": 29.0, "N": 7.0, "Si": 64.0}, "method": "One cell of this glass, which learned potentials quenched from the melt and DFT then relaxed. One cell's values scatter about the glass's. Springs hindered gas molecules from forming while it was hot, and where there is Si they also hinder any O from bonding to C or H. The density is an input. So fast a quench leaves far more dangling bonds than a real film has, and the composition may really crystallise or unmix. VASP then calculated the cells in r²SCAN+rVV10 at one k-point, without spin. A cell counts as relaxed if no force is over 0.15 eV/Å. A learned potential proposes how the ions follow a strain or a field, and directions in which it slides are pinned. That can leave one cell's modulus a fifth too high. The moduli are Voigt's averages, an upper bound. Neighbours are counted within 0.4 Å of the sum of their covalent radii but not across four-membered rings, and their means are over the atoms other than hydrogen. The mean bond length averages each kind of bond's median, and leaves out bonds to hydrogen. The formation energy is from the elements' crystals and molecules, whose runs had their own cutoff and k-meshes, with no correction. The electrons' responses are plain r²SCAN's. The spectrum is of independent electrons on a finer mesh, with the empty bands raised by HSE06's shift. The index is at 633 nm, from ε∞ in a finite field, with that spectrum's dispersion. A defect's absorption can pull a cell's index below √ε∞.", "check_against_measurements": {"summary": "Against measurements on deposited films, at their measured densities, this method's mean error, and its root-mean-square error in a change, were: Young's modulus 15% high and 31% (9 cases, and 4 with no value); index 31% high and 76% (10 cases, and 7 with no value); dielectric constant κ 4% low and 23% (13 cases, and 1 with no value). Over amorphous materials of all sorts, they were 1% high and 2% for 50 bond lengths, and 1% high and 13% for 53 coordination numbers. The index did no better than predicting no change. No formation energy or thermal conductivity was compared.", "properties": {"Young's modulus": {"bar": "missed, with an error in a change of 31%, against a bar of 22% and 143% for predicting no change", "least_change_taken_as_resolved": "37%"}, "dielectric constant κ": {"bar": "missed, with an error in a change of 23%, against a bar of 15% and 40% for predicting no change", "least_change_taken_as_resolved": "27%"}, "mean bond length": {"bar": "missed, with an error in a change of 2.7% among films, against a bar of 2% and 22% for predicting no change", "least_change_taken_as_resolved": "4%"}, "mean coordination number": {"bar": "missed, with an error in a change of 13% (15% among films), against a bar of 10% and 69% for predicting no change", "least_change_taken_as_resolved": "17%"}}, "failed": {"refractive index": "an error in a change of 76%, against a bar of 3.5% and 18% for predicting no change"}}, "atoms_in_the_cell": {"C": 29, "N": 6, "Si": 63}, "density_g_per_cm3": 2.428, "youngs_modulus_gpa": 161.062, "mean_coordination": 3.776, "mean_bond_length_angstrom": 2.03, "formation_energy_ev_per_atom": 0.152, "pressure_gpa": -4.01, "bulk_modulus_gpa": 84.233, "shear_modulus_gpa": 68.17, "hse06_gap_between_levels_at_gamma_ev": 0.367, "failures": ["It gave no response to a field. Its gap in r²SCAN is under 0.25 eV, which is too narrow for a finite field."], "structure_from_the_learned_potential": {"cubic_cell_side_angstrom": 11.462, "positions_angstrom": {"C": [[10.952, 8.415, 7.661], [1.978, 6.078, 7.493], [8.452, 2.323, 7.336], [4.715, 6.093, 1.0], [2.59, 6.26, 3.19], [10.965, 9.995, 4.7], [4.003, 1.914, 5.58], [8.917, 0.924, 4.558], [1.96, 10.904, 5.871], [1.296, 10.392, 11.071], [1.609, 3.873, 5.23], [4.458, 1.776, 2.544], [10.266, 9.771, 10.183], [0.512, 7.012, 5.166], [11.196, 1.505, 6.042], [3.56, 0.041, 9.867], [4.473, 10.581, 7.31], [4.24, 10.541, 1.182], [1.836, 9.118, 2.984], [4.556, 4.622, 4.083], [0.585, 0.056, 8.454], [2.317, 9.013, 8.459], [6.595, 10.824, 3.09], [6.735, 2.324, 4.202], [9.264, 10.739, 7.135], [1.633, 1.018, 3.693], [4.914, 8.156, 3.138], [10.539, 4.525, 6.539], [6.607, 0.24, 6.233]], "N": [[4.053, 10.765, 4.116], [2.218, 1.354, 0.709], [2.187, 3.539, 2.442], [3.271, 8.32, 5.647], [10.677, 3.123, 3.626], [5.071, 2.084, 8.19]], "Si": [[10.061, 9.316, 3.172], [9.211, 7.668, 8.148], [7.047, 10.742, 9.538], [3.693, 6.9, 6.904], [7.481, 0.122, 1.613], [7.426, 2.514, 2.406], [3.152, 3.742, 10.272], [5.998, 9.922, 6.384], [0.317, 8.771, 10.909], [4.986, 4.565, 0.077], [2.678, 4.536, 3.834], [0.743, 5.4, 6.114], [8.327, 8.169, 4.422], [4.324, 1.753, 9.746], [4.822, 10.255, 9.109], [1.197, 0.804, 6.89], [1.182, 10.576, 4.115], [2.594, 1.859, 2.31], [3.869, 8.076, 9.189], [4.983, 2.762, 4.118], [10.966, 11.206, 11.159], [9.84, 11.312, 1.754], [5.001, 0.932, 6.854], [2.862, 11.29, 0.146], [6.011, 10.375, 0.235], [11.062, 8.401, 5.78], [8.206, 9.14, 6.668], [1.375, 2.499, 11.107], [10.634, 10.18, 8.342], [4.598, 9.14, 4.67], [3.053, 0.501, 4.858], [7.906, 5.891, 5.074], [1.593, 6.375, 1.568], [6.381, 5.071, 9.612], [5.357, 5.283, 5.701], [2.574, 2.809, 6.509], [7.775, 3.858, 8.244], [1.022, 7.684, 8.544], [1.927, 7.632, 4.231], [7.002, 8.27, 0.519], [2.889, 4.5, 8.13], [4.465, 6.262, 2.811], [11.313, 1.514, 9.478], [10.1, 0.001, 5.586], [8.204, 2.498, 5.401], [7.906, 0.509, 7.597], [1.936, 10.641, 9.347], [0.36, 8.333, 1.879], [9.592, 1.817, 3.032], [4.859, 11.399, 2.715], [3.556, 8.931, 1.939], [0.974, 4.104, 1.343], [2.909, 9.69, 6.827], [9.657, 4.158, 4.803], [7.138, 0.488, 4.468], [8.555, 8.972, 10.16], [6.686, 8.881, 2.849], [3.479, 7.231, 0.214], [0.533, 2.411, 4.572], [5.283, 3.892, 7.784], [10.361, 2.685, 7.29], [5.469, 2.442, 0.998], [9.007, 5.522, 7.176]]}}, "structure_relaxed_by_dft": {"cubic_cell_side_angstrom": 11.462, "positions_angstrom": {"C": [[10.956, 8.428, 7.667], [1.987, 6.076, 7.498], [8.426, 2.35, 7.334], [4.658, 6.006, 1.016], [2.588, 6.269, 3.192], [10.962, 10.002, 4.711], [4.014, 1.918, 5.572], [8.918, 0.932, 4.549], [1.941, 10.903, 5.86], [1.298, 10.375, 11.079], [1.61, 3.873, 5.225], [4.463, 1.766, 2.546], [10.265, 9.773, 10.177], [0.499, 7.025, 5.155], [11.181, 1.515, 6.044], [3.57, 0.024, 9.861], [4.462, 10.57, 7.273], [4.27, 10.536, 1.182], [1.823, 9.126, 2.969], [4.56, 4.624, 4.097], [0.585, 0.084, 8.46], [2.312, 9.015, 8.458], [6.606, 10.825, 3.098], [6.74, 2.325, 4.199], [9.256, 10.749, 7.137], [1.631, 1.035, 3.698], [4.916, 8.149, 3.131], [10.548, 4.535, 6.546], [6.616, 0.243, 6.229]], "N": [[4.048, 10.753, 4.114], [2.221, 1.324, 0.704], [2.236, 3.554, 2.417], [3.263, 8.297, 5.635], [10.664, 3.126, 3.631], [5.046, 2.072, 8.186]], "Si": [[10.061, 9.309, 3.178], [9.202, 7.68, 8.184], [7.045, 10.736, 9.523], [3.697, 6.894, 6.907], [7.488, 0.179, 1.639], [7.427, 2.545, 2.381], [3.125, 3.705, 10.286], [6.004, 9.931, 6.373], [0.289, 8.771, 10.918], [4.924, 4.503, 0.092], [2.678, 4.543, 3.836], [0.748, 5.399, 6.108], [8.285, 8.205, 4.38], [4.381, 1.732, 9.806], [4.831, 10.252, 9.069], [1.189, 0.815, 6.884], [1.175, 10.592, 4.113], [2.601, 1.852, 2.305], [3.872, 8.094, 9.193], [4.989, 2.755, 4.116], [10.96, 11.211, 11.153], [9.831, 11.294, 1.754], [5.003, 0.926, 6.843], [2.884, 11.256, 0.145], [6.081, 10.405, 0.259], [11.13, 8.432, 5.814], [8.196, 9.137, 6.676], [1.377, 2.453, 11.093], [10.629, 10.186, 8.342], [4.605, 9.138, 4.666], [3.062, 0.5, 4.86], [7.932, 5.918, 5.111], [1.592, 6.389, 1.564], [6.358, 5.046, 9.652], [5.371, 5.244, 5.718], [2.589, 2.808, 6.505], [7.782, 3.882, 8.296], [1.025, 7.68, 8.55], [1.93, 7.643, 4.219], [6.981, 8.227, 0.448], [2.877, 4.484, 8.153], [4.461, 6.243, 2.811], [11.29, 1.524, 9.508], [10.092, 0.017, 5.589], [8.2, 2.512, 5.404], [7.894, 0.522, 7.601], [1.933, 10.658, 9.345], [0.327, 8.309, 1.875], [9.58, 1.828, 3.016], [4.87, 11.396, 2.715], [3.563, 8.937, 1.933], [1.064, 4.124, 1.29], [2.887, 9.688, 6.817], [9.676, 4.177, 4.8], [7.137, 0.495, 4.464], [8.544, 8.995, 10.199], [6.682, 8.887, 2.778], [3.522, 7.214, 0.23], [0.528, 2.417, 4.57], [5.24, 3.886, 7.826], [10.348, 2.696, 7.271], [5.46, 2.417, 0.963], [9.027, 5.532, 7.204]]}}, "run_times": ["melt and quenches on learned NEPs in LAMMPS, and an anneal on PET-MAD-S 1.6, 6 runs (98 to 102 atoms): 3,094 to 6,412 s each on 4 vCPUs (AMD EPYC, Intel Xeon).", "r²SCAN+rVV10 relaxation in VASP, 6 runs (98 to 102 atoms): 546 to 1,542 s each on 16 vCPUs (AMD EPYC, Intel Xeon).", "r²SCAN response to a field in VASP, 3 runs (98 to 102 atoms): 1,518 to 3,405 s each on 16 vCPUs (AMD EPYC).", "r²SCAN+rVV10 force constants in VASP, 3 runs (98 to 102 atoms): 389 to 747 s each on 16 vCPUs (Intel Xeon).", "r²SCAN+rVV10 elastic constants in VASP, 6 runs (98 to 102 atoms): 754 to 1,450 s each on 16 vCPUs (AMD EPYC, Intel Xeon).", "HSE06 levels in VASP, 4 runs (98 to 102 atoms): 106 to 171 s each on 16 vCPUs (AMD EPYC).", "r²SCAN optical spectrum in VASP, 4 runs (98 to 102 atoms): 412 to 1,102 s each on 16 vCPUs (AMD EPYC).", "r²SCAN response to a field in VASP, with no result: 82 s on 16 vCPUs (AMD EPYC)."]}